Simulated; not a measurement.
{"formula": "Nb10Ge7", "space_group": "P-31m", "property": "electric field gradients and quadrupole couplings", "method": {"name": "r²SCAN", "program": "dft", "known_error": "In our tests on 74 crystals, 83 quadrupole couplings of various elements lay typically 10% from the measured ones, and within 25% four times in five, though small ones can be far off."}, "notes": ["The gradients are for atoms at rest. Vzz is the tensor's principal value of largest size. A coupling is the size of eQVzz/h, for the isotope's tabulated quadrupole moment Q (Stone, IAEA, INDC(NDS)-0833, 2021). A site's number counts its element's sites in the structure's order."], "caution": "Some of these results are doubtful; see the notes after them.", "values": {"sites": {"Nb1": {"Vzz_1e21_V_per_m2": -5.45, "asymmetry": 0.0, "Vzz_axis": "along c (towards a neighbouring Nb)", "isotope": "93Nb", "quadrupole_coupling_size_MHz": 42.2, "highest_NQR_line_MHz": 7.03}, "Nb2": {"Vzz_1e21_V_per_m2": -3.06, "asymmetry": 0.0, "Vzz_axis": "along c (towards a neighbouring Nb)", "isotope": "93Nb", "quadrupole_coupling_size_MHz": 23.7, "highest_NQR_line_MHz": 3.95}, "Nb3": {"Vzz_1e21_V_per_m2": 3.2, "asymmetry": 0.39, "Vzz_axis": "at 65° to its shortest bond (to Ge)", "isotope": "93Nb", "quadrupole_coupling_size_MHz": 24.7, "highest_NQR_line_MHz": 4.07}, "Ge1": {"Vzz_1e21_V_per_m2": -4.19, "asymmetry": 0.0, "isotope": "73Ge", "quadrupole_coupling_size_MHz": 19.8, "highest_NQR_line_MHz": 3.31}, "Ge2": {"Vzz_1e21_V_per_m2": 7.53, "asymmetry": 0.55, "isotope": "73Ge", "quadrupole_coupling_size_MHz": 35.7, "highest_NQR_line_MHz": 5.79}}}, "structure": {"cell": {"a": 7.807, "c": 5.39}, "sites": [["Nb", "2c", "1/3", "2/3", 0], ["Nb", "2d", "1/3", "2/3", 0.5], ["Nb", "6k", 0.2628, 0, 0.2716], ["Ge", "1a", 0, 0, 0], ["Ge", "6k", 0.391, 0, 0.7536]], "relaxed_in": "r²SCAN", "starting_structure": "a calculated one from the Materials Project"}, "ground_state": {"method": "r²SCAN", "program": "dft", "energy_above_hull_meV_per_atom": 8, "magnetic_order": "none"}, "notes_on_the_results": {"notes": ["By Löwdin's projections, Nb1's d orbitals hold 4.38 electrons, and dxy + dx²−y² − (dxz + dyz)/2 − dz² is −0.17, with z along the axis of Vzz; Nb2's d orbitals hold 4.36 electrons, and dxy + dx²−y² − (dxz + dyz)/2 − dz² is −0.09, with z along the axis of Vzz; Nb3's d orbitals hold 4.37 electrons, and dxy + dx²−y² − (dxz + dyz)/2 − dz² is +0.07, with z along the axis of Vzz. These counts move charge from anions to cations, so they compare only between sites with like neighbours, and to about 0.03 electron. A positive imbalance makes Vzz more positive, but uneven p orbitals, which aren't counted, often outweigh it.", "At Ge1 and Ge2, a coarser mesh of k-points may change the gradient by up to a quarter, or by 0.04 × 10²¹ V/m² where it is small."]}, "run_times": {"this_property": ["r²SCAN single point with electric field gradients, 2 runs (17 atoms): 10 s (324 k-points) and 25 s (768 k-points) on 16 vCPUs (AMD EPYC).", "r²SCAN single point (17 atoms, 324 k-points): 18 s on 16 vCPUs (AMD EPYC).", "Together these used 14 vCPU-minutes."]}}